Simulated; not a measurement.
{"what": "Modifying a surface, as before an etch: O replaced by 2 Cl, on bare α-MoO₃(010)", "coverage": "7 exchanges in the cell, which is 5.4 per nm², or 7/9 for each (1×1) cell of the unreconstructed face", "series": "The coverage changes, through 1, 2, 4, 7 and 9 in the cell.", "method": "Plane-wave PAW DFT in our DFT code, with a smooth cutoff centred on 570 eV, a Γ-centred 2×2 mesh, a dipole correction, and Gaussian smearing of 0.02 eV, extrapolated to zero. Slabs and gases were relaxed in r²SCAN+rVV10. RPBE, rev-vdW-DF2 and HSE06 are single points on the r²SCAN+rVV10 structures and lattice, and of those only rev-vdW-DF2 has dispersion. The cell keeps the untreated lattice, so a modified layer can be strained. Energies have no zero-point, thermal or spin–orbit terms, and none is a barrier. Each slab's energy had a search for lower electronic states, spin-polarised ones included (a lighter one in HSE06). Each gas is the lowest of a few shapes, in each functional's own lowest spin, which needn't be the measured ground state.", "starting_surface": "Mo₁₈O₅₄, over 129.2 Å². The slab was cut from the bulk crystal, with one double layer of octahedra, of which the lower Mo and two in three of their O are held. The face's indices are those of the setting Pbnm. The slab is one sheet, which is too thin for a step that removes Mo.", "search": "Basin hopping with short anneals, on the learned potentials PET-MAD-XS and PET-MAD-S (1.6), which have no spin, tried 10,178 structures, with the added atoms on the surface, in its bonds and beneath it. From the lowest, 200 more were tried on another learned potential. In at least one round the lowest there didn't count, as part of its layer had come off or stood too high. The lowest structures at a neighbouring coverage (after a further search) and with other added elements were also tried here, first on a learned potential. The structure shown was missed by this coverage's own search, and found by a further search from a neighbouring coverage's lowest. The surface's own atoms could move, but none was added or lost beyond the exchange, which fixes only the net composition. A structure didn't count if a molecule had come off, if two like added atoms had bonded, if one lay among the held atoms, or if it stood over 6 Å above the starting top. DFT calculated 24 of them and relaxed 13, with PET-MAD-S choosing the optimiser's steps. The lowest in this cell needn't be the real surface's form, nor one that it can reach.", "known_errors": "This surface's values haven't been checked against measurements. On elemental metals, r²SCAN+rVV10 overbound 14 measured adatoms by a mean 12% of their bonds (0.41 eV), and RPBE erred by 5%. Against nine measured enthalpies of reactions among main-group gases, the bare electronic energies were off by a mean 2% (0.16 eV) in r²SCAN+rVV10, 8% in RPBE, 5% in rev-vdW-DF2 and 2% in HSE06. Against four of tungsten's fluorides, which also lack spin–orbit coupling, r²SCAN+rVV10 overbound by a mean 7% (0.9 eV). Removal energies haven't been checked against measurements, and aren't etch rates. They can jump by several eV between coverages, with how well the hole heals. Of about 1,600 whose remaining atoms another calculation also reached, a fifth were over 10% lower with the rest in its lowest known form. RPBE's removal energies can be far below the others'. In one test each on Si, TiN and HfO₂, relaxing the slabs in RPBE at its own volume raised them by 1, 5 and 19% (up to 0.65 eV), which closed under a fifth of that difference. A second search, twice as hard and from another seed, ended over 0.05 eV a cell above or below the first in 3 of 78 plain overlayers, and in 33 of 76 rebuilt layers. Those 33 differed by a median 3% of the mean reaction energy (0.04 eV), and four by over 10%. On the same structures and one k-point, VASP differed from our DFT code by a mean 0.7% in both 173 reaction energies (0.01 eV) and 100 removal energies (0.03 eV). Lower structures can still have been missed. A rebuilt layer's shift of levels depends on the structure that its search ended in, which all the methods share. In 76 such layers a second search moved it by a mean 22% (0.24 eV) in r²SCAN+rVV10, and by up to 2 eV, with a change of sign. It moved 78 plain overlayers' shifts by a mean 4%, and seven of those by 0.05 to 0.5 eV.", "lowest_structure_in_r²SCAN+rVV10": "Back bonds broken in the cell, besides those of the atoms that were exchanged: 3. Added atoms that lie beneath a neighbour: 4. Atoms other than H, N, O, S and halogens that lie over 1.2 Å from the starting places that they best match: 3 Mo (up to 5.7 Å; 3 lifted by over 1.5 Å, and at most 4.5).", "reaction_energies_eV (negative is downhill)": [{"reaction": "O(surface) + 2 HCl(g) → 2 Cl(surface) + H₂O(g)", "mean_from_the_starting_surface": {"r²SCAN+rVV10": -0.2, "RPBE": -0.02, "rev-vdW-DF2": -0.2, "HSE06": -0.07}, "methods_on_its_sign": "too near zero to tell", "mean_from_4_to_7_in_the_cell": {"r²SCAN+rVV10": -0.43, "RPBE": -0.09, "rev-vdW-DF2": -0.43, "HSE06": -0.19}}, {"reaction": "O(surface) + Cl₂(g) → 2 Cl(surface) + 1/2 O₂(g)", "mean_from_the_starting_surface": {"r²SCAN+rVV10": 0.37, "RPBE": 0.53, "rev-vdW-DF2": 0.5, "HSE06": 0.59}, "methods_on_its_sign": "they agree"}], "the_modified_layer": {"about": "All in r²SCAN+rVV10, as means over each group. For the surface's own atoms, two numbers are the values before and after the modification. Bonds are judged by distance. A back bond joins two of the starting surface's atoms, other than H and terminal groups, and counts as broken once it's 25% longer or another atom has gone into it. ICOHP (more negative for a stronger covalent bond, and not a bond energy) and the bond order ICOBI come from our DFT code's own, still provisional projection, and compare only between bonds of the same elements. Bader's charges are left out where their basins are in doubt. Löwdin's depend on the projection, and show only trends.", "added_atoms": [{"atoms": "10 Cl, bonded to 1 Mo", "height_over_those_Å": 0.71, "Bader_charge_e": -0.44, "Löwdin_charge_e": -0.22, "Cl–Mo": {"length_Å": 2.293, "range_Å": [2.25, 2.35], "ICOHP_eV": -4.51, "ICOBI": 0.84}}, {"atoms": "3 Cl, bonded to 1 Mo, with at least one of those over 0.6 Å above it", "height_over_those_Å": -1.02, "Bader_charge_e": -0.41, "Löwdin_charge_e": -0.2, "Cl–Mo": {"length_Å": 2.288, "ICOHP_eV": -4.45, "ICOBI": 0.88}}, {"atoms": "1 Cl, bonded to 2 Mo, with at least one of those over 0.6 Å above it", "height_over_those_Å": -1.47, "Bader_charge_e": -0.51, "Löwdin_charge_e": -0.28, "Cl–Mo": {"length_Å": 2.581, "range_Å": [2.42, 2.74], "ICOHP_eV": -2.35, "ICOBI": 0.41}}], "lowest_and_highest_added_atom_over_the_starting_top_Å": [-1.78, 4.93], "mean_distance_to_the_nearest_like_added_atom_Å": {"Cl": 3.34}, "the_surface's_atoms": [{"atoms": "5 Mo, bonded to 1 Cl of the added atoms", "rise_Å": 0.03, "Bader_charge_e": [2.8, 2.72], "change_of_Löwdin_charge_e": -0.11, "back_bonds_an_atom": {"before": 4.0, "kept": 3.4, "lost_in_the_exchange": 0.6, "new": {"O": 0.4}}, "kept_back_bonds": {"to": "O", "length_Å": [1.954, 1.921], "ICOHP_eV": [-5.65, -6.37], "ICOBI": [0.788, 0.928]}}, {"atoms": "2 lifted Mo, bonded to 3 Cl of the added atoms", "rise_Å": 3.82, "Bader_charge_e": [2.8, 2.56], "change_of_Löwdin_charge_e": -0.26, "back_bonds_an_atom": {"before": 4.0, "kept": 1.0, "broken": 1.0, "lost_in_the_exchange": 2.0}, "kept_back_bonds": {"to": "O", "length_Å": [1.965, 1.893], "ICOHP_eV": [-5.96, -6.21], "ICOBI": [0.861, 0.898]}}, {"atoms": "1 lifted Mo, bonded to 4 Cl of the added atoms", "rise_Å": 4.55, "Bader_charge_e": [2.8, 2.44], "change_of_Löwdin_charge_e": -0.37, "back_bonds_an_atom": {"before": 4.0, "kept": 0.0, "broken": 1.0, "lost_in_the_exchange": 3.0}}], "broken_back_bonds_in_the_cell": 3}, "levels_eV": {"about": "The edges are the highest filled and lowest empty levels on the mesh, from the vacuum over the top face. The whole slab's are often states of its untreated back, so the upper half's take only levels with a third or more of their weight above about the starting slab's middle, and can jump by 1 eV or more as a level crosses that share. They are a thin slab's, which may be surface states, and aren't the bulk's ionisation energy or electron affinity.", "edges": {"r²SCAN+rVV10": {"before": {"whole_slab": [-8.9, -6.58], "upper_half": [-8.9, -6.58]}, "after": {"whole_slab": [-7.7, -6.3], "upper_half": [-7.94, -6.3]}}, "HSE06": {"before": {"whole_slab": [-9.62, -6.35], "upper_half": [-9.62, -6.35]}, "after": {"whole_slab": [-8.38, -6.11], "upper_half": [-8.57, -6.11]}}}, "rise_of_the_vacuum_level_over_the_held_atoms'_potential": {"r²SCAN+rVV10": -1.15, "RPBE": -1.09, "rev-vdW-DF2": -1.13, "HSE06": -1.16}}, "other_structures": {"others_that_r²SCAN+rVV10_relaxed_to_within_0.01_to_0.2_eV_a_cell": 1, "some_with_other_sites_or_bonds (which needn't be the next lowest)": [{"r²SCAN+rVV10_energy_above_this_one_eV_a_cell": 1.21, "added_atoms": "10 Cl bonded to 1 Mo; 3 Cl bonded to 1 Mo, with at least one of those over 0.6 Å above it; 1 Cl bonded to 2 Mo. Broken bonds of the surface's own: 7. New ones: 1."}]}, "structure": {"about": "Relaxed in r²SCAN+rVV10, in Cartesian Å, and without its 9 deepest atoms.", "cell": [[11.036, 0.0, 0.0], [0.0, 11.71, 0.0], [0.0, 0.0, 26.0]], "added": ["Cl 9.02 5.58 13.16", "Cl 6.28 6.93 12.08", "Cl 4.05 4.76 10.71", "Cl 2.55 1.51 10.67", "Cl 3.28 9.98 10.40", "Cl 9.68 4.69 10.12", "Cl 6.43 11.10 10.09", "Cl 6.88 5.93 9.08", "Cl 0.84 7.82 8.70", "Cl 0.66 11.51 8.66", "Cl 7.45 2.63 8.61", "Cl 6.70 11.56 6.50", "Cl 9.83 3.85 6.49", "Cl 6.73 7.89 6.44"], "others": ["O 4.59 0.06 12.42", "O 6.94 4.09 11.22", "Mo 8.19 6.10 11.11", "Mo 4.40 0.18 10.78", "O 8.92 7.54 10.74", "O 5.29 1.98 10.55", "Mo 5.86 3.55 9.98", "O 4.24 0.34 8.37", "O 4.24 7.85 8.34", "O 1.31 4.07 8.34", "O 4.86 3.80 8.21", "Mo 4.41 8.09 6.70", "Mo 1.11 4.20 6.68", "Mo 4.41 0.29 6.67", "O 4.43 9.84 6.57", "O 0.97 1.98 6.54", "Mo 4.76 4.19 6.47", "O 4.58 5.93 6.46", "Mo 0.75 0.27 6.45", "Mo 0.76 8.05 6.45", "O 0.99 5.92 6.42", "O 0.87 9.78 6.39", "O 4.57 1.97 6.29", "O 2.69 11.67 6.04", "O 2.82 3.85 6.02", "O 2.69 7.78 6.01", "O 10.17 7.77 6.01", "O 10.15 0.10 5.97", "O 6.39 3.94 5.94", "O 0.94 0.00 4.32", "O 0.93 3.88 4.28", "O 0.93 7.82 4.28", "O 4.57 11.68 4.28", "O 4.58 7.80 4.26", "O 4.56 3.92 4.24", "O 8.28 11.66 4.01", "O 8.28 7.77 4.00", "O 8.27 3.86 4.00", "O 2.75 1.87 3.88", "O 2.75 5.77 3.88", "O 2.75 9.67 3.88", "O 6.43 1.87 3.88", "O 6.43 5.77 3.88", "O 6.43 9.67 3.88", "O 10.11 1.87 3.88", "O 10.11 5.77 3.88", "O 10.11 9.67 3.88", "Mo 2.75 3.60 3.66", "Mo 2.75 7.51 3.66", "Mo 2.75 11.41 3.66", "Mo 6.43 3.60 3.66", "Mo 6.43 7.51 3.66", "Mo 6.43 11.41 3.66", "Mo 10.11 3.60 3.66", "Mo 10.11 7.51 3.66", "Mo 10.11 11.41 3.66"]}, "run_times": ["r²SCAN+rVV10 relaxation of the starting surface in our DFT code, with other functionals' single points (72 atoms): 564 s on 16 vCPUs (AMD EPYC).", "r²SCAN+rVV10 relaxations of a gas in our DFT code, with other functionals' single points, 4 runs (2 to 3 atoms): 93 to 800 s each on 8 vCPUs (AMD EPYC).", "r²SCAN+rVV10 relaxations with the treatment undone, in our DFT code (72 atoms): 215 s on 16 vCPUs (Intel Xeon Platinum 8259CL).", "HSE06 single points in our DFT code, from r²SCAN+rVV10's states (72 atoms): 723 s on 32 vCPUs (AMD EPYC 9755).", "basin hopping on the learned potentials PET-MAD-XS and PET-MAD-S (1.6), 4 runs (79 atoms): 1,581 to 4,643 s each on 16 vCPUs (AMD EPYC).", "random changes to structures, with no calculation: 5 s on 4 vCPUs (Intel Xeon).", "relaxations with a learned potential, and not DFT, 6 runs (79 atoms): 1 to 20 s each on one shared H100.", "r²SCAN+rVV10 relaxations of a coverage's candidates in our DFT code, with other functionals' single points, 2 runs (79 atoms): 1,679 to 4,008 s each on 16 vCPUs (Intel Xeon, Intel Xeon 6975P-C).", "HSE06 single points in our DFT code, from r²SCAN+rVV10's states (79 atoms): 43 s on one H100."]}